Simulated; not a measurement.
{"formula": "C13H14Cl2SiZr", "space_group": "P-1", "property": "band gap under pressure", "method": {"name": "r²SCAN+rVV10, from cells of slightly less and more volume with the shape and atoms relaxed, at 0 K", "program": "dft", "known_error": "In our tests of r²SCAN on nine mostly stiff crystals without moments, the gap's dE/d ln V was on average 1.0 eV from the measured one and its dE/dP 7 meV per GPa, though a soft crystal's error per GPa can be many times that."}, "notes": ["Its molecules, chains or layers are only weakly bound to one another, so the modulus, and any slope per GPa, is rough.", "The remaining notes are on the crystal's structure and ground state.", "In a crystal of molecules, the gap in r²SCAN+rVV10 was typically 35 to 45% narrower than by G₀W₀ in our tests."], "structure": {"cell": {"a": 7.395, "b": 8.551, "c": 10.683, "alpha": 86.42, "beta": 81.16, "gamma": 88.75}, "sites": [["Zr", "2i", 0.1664, 0.2373, 0.1608], ["Si", "2i", 0.3507, 0.2157, 0.4268], ["C", "2i", 0.0791, 0.5218, 0.2084], ["C", "2i", 0.086, 0.4331, 0.3246], ["C", "2i", 0.1059, 0.9425, 0.2013], ["C", "2i", 0.1069, 0.0116, 0.3187], ["C", "2i", 0.2572, 0.527, 0.1399], ["C", "2i", 0.2702, 0.3845, 0.3298], ["C", "2i", 0.2831, 0.9534, 0.1324], ["C", "2i", 0.2901, 0.2149, 0.6031], ["C", "2i", 0.2875, 0.0631, 0.3243], ["C", "2i", 0.3744, 0.4403, 0.2123], ["C", "2i", 0.3945, 0.0296, 0.2059], ["C", "2i", 0.4164, 0.7569, 0.5319], ["C", "2i", 0.4792, 0.2956, 0.5977], ["H", "2i", 0.0115, 0.1057, 0.831], ["H", "2i", -0.0115, 0.0255, 0.3907], ["H", "2i", 0.0301, 0.5948, 0.6031], ["H", "2i", 0.042, 0.4275, 0.8239], ["H", "2i", 0.1709, 0.2778, 0.6488], ["H", "2i", 0.2931, 0.0972, 0.6492], ["H", "2i", 0.2963, 0.5838, 0.0469], ["H", "2i", 0.3257, 0.9132, 0.0386], ["H", "2i", 0.3239, 0.6722, 0.5872], ["H", "2i", 0.3411, 0.8663, 0.5184], ["H", "2i", 0.4518, 0.7368, 0.321], ["H", "2i", 0.4606, 0.4227, 0.5937], ["H", "2i", 0.4622, 0.9433, 0.822], ["H", "2i", 0.4802, 0.5789, 0.8159], ["Cl", "2i", 0.16, 0.7661, 0.8569], ["Cl", "2i", 0.2962, 0.2593, 0.9367]], "relaxed_in": "r²SCAN+rVV10", "starting_structure": "a measured one from the Crystallography Open Database"}, "values": {"gap_slope_with_pressure_meV_per_GPa": -102, "gap_slope_with_log_volume_eV": 1.24, "least_direct_gap_slope_with_log_volume_eV": 1.15, "hydrostatic_bulk_modulus_GPa": 12.1}, "ground_state": {"method": "r²SCAN+rVV10", "program": "dft", "energy_above_hull_meV_per_atom": 156, "band_gap_eV": 2.93, "magnetic_order": "none"}, "notes_on_the_results": {"notes": ["With 2% less and more volume (steps of 0.02 in ln V), and the shape and atoms relaxed, the pressure changes by +0.27 and −0.22 GPa, which is a bulk modulus of 12.1 GPa. Each 1% of volume changes a by 0.26%, b by 0.42% and c by 0.27%, and the angles too.", "The r²SCAN+rVV10 gap changes by −25 meV when squeezed and by +24 meV when stretched, so dE/d ln V is 1.24 eV and dE/dP is −102.1 meV per GPa.", "The least direct gap changes by −24 meV when squeezed and by +22 meV when stretched, so its dE/d ln V is 1.15 eV and its dE/dP is −94.8 meV per GPa."]}, "run_times": {"this_property": ["r²SCAN+rVV10 relaxation in a fixed cell, 11 runs (62 atoms, 60 k-points): from 23 s (4 steps) to 3.0 min (8 steps) on 16 vCPUs, summing to 17 min.", "r²SCAN+rVV10 single point with band energies, 3 runs (62 atoms, 18 k-points, bands at 35 k-points): 9 to 23 s each on 16 vCPUs, summing to 41 s.", "Together these used 4.7 vCPU-hours."]}}